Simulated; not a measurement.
{"film": "Mo2N", "face": "β-Mo₂N(001)", "precursor": "Mo(N(CH3)2)4", "co_reactants": ["NH3"], "about": "A calculated cycle of thermal atomic layer deposition (ALD), in growth on one face of the film itself, so it says nothing of nucleation on another material. Its values are calculated, and use a measurement only where they say so. The precursor and the process may never have been tried, and volatility wasn't calculated. * marks an adsorbed species, (g) a gas and (s) a solid. Formulas show which atoms are joined, and no multiple bonds.", "caveat": "In rev-vdW-DF2's tests of this slab with Cl, CO and an adatom, a finer k-mesh than the energies' moved an energy of adsorption by up to 0.03 eV (1.3%), a wider cell (where the site was the same) by 0.01 eV (0.4%), and more held layers by 0.01 eV (0.6%), where the percentages are of those energies' mean size. In rev-vdW-DF2 3.5% of the bulk crystal's phonon modes are imaginary, down to 125i cm⁻¹, so it may distort, though this slab didn't. By that functional's static energies this ending would take up more N wherever the film is stable, so a lone fragment here binds to a face that would probably be partly covered. Vibrations are taken on a rigid slab, so by the reduced mass the stretch of a bond to one of its N, other than H's, can be a quarter or more too low. The film is taken to be this form of the crystal, though it may grow in another, or be amorphous.", "series": ["Thermal ALD on β-Mo₂N(001) with NH3, in which the metal's precursor changes", "Thermal ALD on β-Mo₂N(001) from Mo(N(CH3)2)4, in which the co-reactant changes", "Thermal ALD from Mo(N(CH3)2)4 and NH3, in which the film or its face changes"], "conditions": "Mo(N(CH3)2)4 at 10 Pa for 2 s, then NH3 at 100 Pa for 10 s, each followed by 5 s in vacuum.", "method": {"slab": "The slab was cut from the crystal at rev-vdW-DF2's lattice (a = 4.244, c = 7.987 Å), and is 10.3 Å thick, with its lowest 67% of atoms held and Mo and N outermost. In rev-vdW-DF2 it had the lowest surface energy of 12 endings with the film's own formula, of 8 low-index faces that aren't polar, each in its smallest cell.", "dft": "Plane-wave PAW DFT in our DFT code. Each adsorbed fragment and each step was calculated alone on a slab about 11 to 14 Å wide. Learned potentials proposed poses and paths, and rev-vdW-DF2 gave the structures and the adsorbates' harmonic vibrations. r²SCAN+rVV10, optB88-vdW and RPBE are single points on those. optB88-vdW is close kin to rev-vdW-DF2, so their agreement shows little. RPBE has no dispersion, and can leave a molecule unbound on those structures, which acts as a false barrier to its landing, so its kinetics means little for bulky precursors.", "network": "The steps were listed by rule: the loss of each ligand, the scissions of small fragments, chosen transfers of H and of ligands, and the ways to volatile products. A step outside that list may be faster. A metal complex or silane that any of our cycles doses is taken only in the pose in which it lands, even where a step makes it on the face. Some have a form that is lower by 0.2 to about 2 eV, so such a step can be far too slow. A larger ligand breaks down only by the one or two routes that a rough search with the learned potential PET-MAD found easiest, and takes H in one order. That choice matters: for one Ru precursor, adding other cycles' carbon fragments cut the growth 7 to 600 times, and the precursor's own deposition thousands of times. On a nitride the metal can also take one NH3, or a fragment of it, which may have fewer H as ligands leave. It keeps that while its other ligands leave in one assumed order. The metal and its N then join a nitride as at a kink, bare or with one adsorbed O, or in the further run with one halogen, and nitrides can grow in every run. No N bridges two adsorbed metal atoms, and the slab's own N can be bonded to, but leaves only by way of the solid. An amine or a hydrazine gives the metal N only by breaking on the face. For crowding, species with only N, H and the metal count as a co-reactant's, whichever reactant brought their N.", "rates": "Harmonic transition-state theory, on the adsorbates' own modes less a saddle's lowest, with those under 50 cm⁻¹ raised to that, and ideal gases with their full entropy. There's no tunnelling, and equivalent paths count once. Diffusion and a molecule's landing in its adsorbed state are assumed to have no barrier. An atom joins or leaves a solid, with no barrier, as a bare adatom. On a flat face a lone one usually lies well above the solid, so the last ligand may leave more easily at a real step or island. A metal atom can also do so with one of the face's O, as at a kink, and in a further run with one halogen. Either can give etching, which may or may not be real. Where DFT's layers of a compound film's own elements, or of Al or Zn, gather into islands, atoms also pass straight between those and the solids, which can speed etching as well as growth, though a step's values are a lone adatom's. Other atoms first have to leave theirs.", "simulation": "Our own mean-field rate equations, with 15 sites a nm² and nothing fitted to measurements, ran from the clean face for up to 100 cycles. Residues can go on building up for thousands, so even a growth that isn't marked as still changing may later fall, or stop. By-products never return, one with a metal, Si or B but no C or H leaves no faster than its vapour pressure in that functional allows (where it isn't also a reactant, and the calculated solids and 100 Pa of O2 can make it up; RPBE's is often many powers of ten above the others', and can give false etching), and the face keeps its structure. In a cycle, residues stay on top and block the face, and a solid that their chemical potentials favour is only noted. The precursor was also run by itself, on the steps that all its cycles on this face share, and once more with its metal's carbides, nitrides, oxides and phosphides free to grow and one atomic layer of the film within reach. Any carbon of its own can also become graphite, with no barrier, in a third such run, and in no other. In those three its own O, and its N except on a nitride, are crowded as its other fragments are. No other solid has a surface of its own, so the model can miss the growth of an oxide that ends a real window. The cycles ended sooner only where they repeated exactly, or were very slow to integrate. Any others are marked as still changing if their deposit varied by over 5% plus 0.005 atoms a nm² in the last 30, unless they swing. A swing's mean can depend on the time steps. The metal and each calculated compound of the film's two elements can grow, with no barrier to nucleation or to mixing, though a bare metal atom reaches a compound only through its pure solid, and one atomic layer of the earlier film can react in each cycle, or in the whole of a reactant's run by itself. Many windows rest on that depth. Bare foreign adatoms that are under 1e-20 a site name no solid, unless the face also holds islands of them, or bare carbon chains.", "crowding": "A fragment's binding weakens as in DFT's layers of it, or of one with the same two or more atoms other than H, and steeply beyond the densest, which a small cell can make too sharp for a large ligand. Any other, and NH3, is raised by the layer's spreading pressure times its van der Waals footprint, and if it's volatile by at most its binding. Any attraction in DFT's layers is left out, unless single atoms gather into islands. A gas with a calculated vapour pressure counts as volatile above 1e-4 Pa, a sharp switch that can itself start or stop the growth. Only this cycle's own layers lend their curves, so another cycle on this face may crowd the same fragment differently. A molecule that may lie on top of the layer takes almost no room, so one that evaporates slowly can pile up past a layer. A metal complex's saddle is raised as its reactants are, and any other by the mean of its two sides. There are no hydrogen bonds between unlike species, so NH3 and H2O are hindered too much. In 5678 of our rev-vdW-DF2 calculations of a fragment or a saddle in a layer of another, made after this rule was chosen, the mean rise was 0.52 eV, and 0.80 eV by this rule, whose mean error was 0.50 eV (77% of the rises' mean size). 40% of those layers were of O, CO, Cl or F, and 75% on pure metals. A full layer can jam, since a step's products need their whole size in it, which can give a false lack of growth. Growth can be very sensitive to those sizes: making one residue 7% smaller cut one cycle's a hundredfold, and giving fragments that differ only in H their own sizes, in place of one, moved some onsets by over 200 K, in several functionals alike. The model also assumes that H crowds only H, that bare metal atoms crowd only each other, that a co-reactant's own O, N, halogen, Si, B, Al or Zn species crowd only each other (but for O beside a halide or oxide precursor), and that all the rest crowd each other. In DFT's layers those groups do crowd each other. The assumption stands in for a real layer's defects and for reactions on top of it, so the groups' amounts can add up to more than a real face holds. One further run has a single group. Where a layer was calculated in two cells, and its lone fragment binds more strongly in the wider one than in the narrower, that gain is left out, as is any smaller repulsion."}, "checks_against_measurements": ["This model missed our pass mark against published processes (70% of each outcome right, and temperatures within 50 K, better than guessing their median and 75% in order). So did an earlier version, whose cases guided its changes. It ran at its own doses, on flat faces, and is fitted to no case, but wasn't built blind to any. Growth counted, self-limited or not, at any temperature that the paper tried, unless one foreign solid stayed favoured. The figures are rev-vdW-DF2's. Its new cases are too few for a pass. Of 6 processes that grew the metal, it grew it in 3, but all of those are just old cases with one more dose. In 6 that grew an oxide or a nitride, it grew no metal, but nothing else either. For 7 precursors, its temperatures of decomposition were a mean 219 K from the published ones (42% of the absolute temperature; +162 K with its sign), or 120 K (23%; +40 K) if their carbon can become graphite, against 85 K for guessing their median. Many of the published ones are only upper bounds, and one is disputed. On the old cases, which are no test of the changes, it grew the metal in 19 of the 24 that did (RPBE in 4, and rev-vdW-DF2 in 2 if every adsorbate crowds every other), and wrongly in 3 of the 11 that didn't. It was off by 78 K (16%; +58 K) in 18 lowest reported temperatures of growth, against 47 K for guessing, and by 267 K (50%; +255 K) in 8 of decomposition, or 126 K (24%; +37 K) with graphite, against 86 K. Temperatures outside 50 to 650 °C count as those ends, and without graphite 9 of the 15 precursors didn't decompose below 650 °C. Most of the processes that grew the metal burn the ligands of Ru, Rh or Ir, and none confirms the model's growth from a chloride, or of a silicide or an aluminide.", "The model also missed our pass mark on published processes for Co, Cu, Ni, Pt, W and four nitrides, with no silicide or aluminide among them. They were listed beforehand, but the model was then changed after runs on closely related cycles, and a few weren't calculated. In rev-vdW-DF2 it grew the metal in 13 of 15 that did (7 if every adsorbate crowds every other, and 4 in RPBE), though two of those were only a Cu precursor's own decomposition. The count stayed at 13 until more of nitrogen's steps were added, which made it 14, but that came after these results had been seen, so the gain is no test. It grew the metal in just 2 of 12 more that had been set aside as poorer tests. It grew a conducting nitride in 2 of 10 that did, and only from 450 °C. Of 28 that gave an oxide, another nitride or nothing, it wrongly grew the conductor in 11 (4 with that crowding), and nothing in 14. With O₂ or O₃ as the only co-reactant, all 12 processes of Co, Cu, Ni and W really gave oxides, but it gave the metal in 7. It was off by a mean 122 K (23% of the absolute temperature; +89 K with its sign) in 11 lowest reported temperatures of growth, most of all on the nitrides, against 79 K for guessing their median. In 11 temperatures of decomposition, many only bounds and none on Cu or Ni, it was off by 264 K (51%; +264 K), or 135 K (26%; +84 K) with graphite, against 66 K. Those figures count as 650 °C the 2 that didn't grow below that, and the 7 that didn't decompose (1 with graphite).", "Against the tabulated enthalpies of 26 whole reactions of 12 precursors (halides, carbonyls and RuO₄), for each molecule of precursor, the mean absolute error was 1.57 eV (47% of the mean size) in rev-vdW-DF2, 1.59 (47%) in r²SCAN+rVV10, 1.94 (57%) in optB88-vdW and 1.76 (52%) in RPBE. Every one was too far uphill in every method, so the methods' spread doesn't show this error. VASP repeated three of them in all but RPBE, and was a further 0.05 to 0.36 eV uphill (2% to 13% of the error). In rev-vdW-DF2, 93 differences between them of over 0.3 eV (5.1 on average) were 15% off, and 95% had the right sign. So rev-vdW-DF2 missed our pass mark (0.5 eV and 15%). For 3 that burn two precursors' ligands, the mean absolute error was 5.53 eV (8.9% of the mean size) in rev-vdW-DF2, 4.46 (7.1%) in r²SCAN+rVV10, 5.67 (9.1%) in optB88-vdW and 4.88 (7.8%) in RPBE. So rev-vdW-DF2 missed our pass mark (the same).", "Against 15 barriers of small molecules on Ru, Rh, Ir and NiAl, derived from measurements (three are those of functionals that match molecular beams, one of them RPBE), the mean absolute error was 0.41 eV (46% of the mean size) in rev-vdW-DF2, 0.50 (55%) in r²SCAN+rVV10, 0.35 (39%) in optB88-vdW and 0.16 (18%) in RPBE. On average rev-vdW-DF2 put the 7 from the gas 0.56 eV (77%) too low, the 5 splittings on the surface 0.29 eV (31%) too low and the 3 recombinations 0.28 eV (22%) too high. In rev-vdW-DF2, 29 differences between them of over 0.2 eV (0.87 on average) were 58% off, and 86% had the right sign. So rev-vdW-DF2 missed our pass mark (0.2 eV and 25%, with differences under 50% off and 85% right in sign). RPBE met it. Trends between faces are barely tested. No measured case had a halogen, a precursor or a large ligand, or was on Mo or a silicide.", "Against 9 binding energies of H, O and small molecules on Ru, Rh and Ir, derived from measurements, the mean absolute error was 0.33 eV (29% of the mean size) in rev-vdW-DF2, 0.49 (43%) in r²SCAN+rVV10, 0.33 (29%) in optB88-vdW and 0.29 (25%) in RPBE. In rev-vdW-DF2, all of them were too strong. RPBE's error is mostly that of NH₃ and two alkanes, which it binds too weakly or not at all. In rev-vdW-DF2, 7 differences between them of over 0.2 eV (0.61 on average) were 25% off, and 100% had the right sign. So rev-vdW-DF2 missed our pass mark (0.2 eV and 25%, with differences under 50% off and 85% right in sign). Trends between faces are barely tested. No measured case had a halogen, a precursor or a large ligand, or was on Mo or a compound."], "this_network": {"fragments": 86, "steps": {"with a saddle": 170, "with no saddle on their lowest proposed path": 2, "with an estimated top": 8}, "layers": 13}, "how_steps_are_given": "Each functional's list is the reaction energy and the barrier (electronic, in eV), and log10 of the rate constant per second at 200, 300 and 400 °C. All are for the bare face, and count from reactants that lie apart, so crowding changes them. A rate is the constant times each reactant's coverage, and a landing's is for one site at its dose's pressure. The bonds and the prefactor are rev-vdW-DF2's, and the prefactor goes with the electronic barrier at 300 °C. The lists of fastest steps rank only scissions, chosen transfers and desorption, and not additions or most other reverse steps, which may be faster.", "cycle": {"simulation": "rev-vdW-DF2's at 425 °C", "outcome": "self-limited growth, off the film's composition, with solid C favoured", "its last cycle's balance for each Mo atom, to two figures, without traces but with side reactions, which an endless supply of gas can make huge": "Mo(N(CH3)2)4(g) + 6.9 NH3(g) → MoN(s) + 8 HCN(g) + 18 H2(g) + 0.98 N2(g)", "route": "One closed route along that cycle's net flows, for one unit of MoN. Others run beside it, so its net reaction needn't be the balance.", "net": {"reaction": "Mo(N(CH3)2)4(g) + 5 NH3(g) → MoN(s) + 8 HCN(g) + 31/2 H2(g)", "electronic energy, and free energy at 200, 300 and 400 °C with each gas at 1 bar, in eV": {"rev-vdW-DF2": [16.18, 1.53, -0.77, -3.1], "r²SCAN+rVV10": [18.27, 3.62, 1.31, -1.02], "optB88-vdW": [15.57, -1.38, -3.72], "RPBE": [15.03, 0.38, -1.92, -4.26]}}, "doses": [{"dose": "Mo(N(CH3)2)4", "sum": "Mo(N(CH3)2)4(g) + N* → MoN(s) + 4 HCN(g) + 10 H2(g) + 4 C*", "steps": [{"step": "Mo(N(CH3)2)4(g) → Mo(N(CH3)2)4*", "rev-vdW-DF2": [-4.03, 0.0, 3.7, 3.6, 3.6], "r²SCAN+rVV10": [-4.87, 0.0, 3.7, 3.6, 3.6], "optB88-vdW": [-4.11, 0.0, 3.7, 3.6, 3.6], "RPBE": [-0.47, 0.0, -1.6, -2.3, -2.8]}, {"step": "Mo(N(CH3)2)4* → Mo(N(CH3)2)3* + N(CH3)2*", "rev-vdW-DF2": [-1.5, 0.15, 11.6, 11.8, 12.0], "r²SCAN+rVV10": [-1.14, 0.11, 12.0, 12.2, 12.3], "optB88-vdW": [-1.52, 0.14, 11.7, 11.9, 12.1], "RPBE": [-1.81, 0.14, 11.7, 11.9, 12.1], "bonds_at_the_saddle": "Mo–N 2.69 Å", "log10_prefactor": 13.1}, {"step": "Mo(N(CH3)2)3* + N* → Mo(N(CH3)2)3N*", "note": "Its lowest proposed path had no saddle. Any further barrier is the height of a pose on that path over the lowest one.", "rev-vdW-DF2": [0.07, 2.7, 4.4, 5.6], "r²SCAN+rVV10": [-0.06, 0.88, 3.1, 4.7, 5.9], "optB88-vdW": [0.06, 0.91, 2.7, 4.4, 5.6], "RPBE": [0.0, 0.99, 1.9, 3.7, 5.0], "log10_prefactor": 12.5}, {"step": "Mo(N(CH3)2)3N* → Mo(N(CH3)2)2N* + N(CH3)2*", "rev-vdW-DF2": [-0.21, 0.65, 6.4, 7.6, 8.5], "r²SCAN+rVV10": [-0.21, 0.7, 5.9, 7.2, 8.1], "optB88-vdW": [-0.17, 0.64, 6.5, 7.7, 8.5], "RPBE": [0.03, 0.57, 7.3, 8.3, 9.1], "bonds_at_the_saddle": "Mo–N 3.27 Å", "log10_prefactor": 13.3}, {"step": "Mo(N(CH3)2)2N* → Mo(N(CH3)2)N* + N(CH3)2*", "rev-vdW-DF2": [0.68, -2.2, 0.5, 2.5], "r²SCAN+rVV10": [0.68, 1.61, -2.9, 0.0, 2.0], "optB88-vdW": [0.71, 1.53, -2.1, 0.7, 2.6], "RPBE": [0.61, 1.74, -4.3, -1.2, 1.0], "bonds_at_the_saddle": "Mo–N 2.69 Å", "log10_prefactor": 14.1}, {"step": "Mo(N(CH3)2)N* → MoN* + N(CH3)2*", "rev-vdW-DF2": [0.76, 1.2, 0.6, 2.8, 4.3], "r²SCAN+rVV10": [0.85, 1.27, -0.2, 2.1, 3.7], "optB88-vdW": [0.75, 1.19, 0.6, 2.8, 4.3], "RPBE": [0.95, 1.42, -1.7, 0.8, 2.7], "bonds_at_the_saddle": "Mo–N 2.89 Å", "log10_prefactor": 13.3}, {"step": "N(CH3)2* → CH3NCH2* + H*", "times": "4", "rev-vdW-DF2": [-0.66, 0.49, 8.9, 9.6, 10.0], "r²SCAN+rVV10": [-0.59, 0.54, 8.4, 9.1, 9.7], "optB88-vdW": [-0.51, 0.58, 8.0, 8.8, 9.3], "RPBE": [-0.36, 0.7, 6.7, 7.7, 8.4], "bonds_at_the_saddle": "C–H 1.48 Å", "log10_prefactor": 13.9}, {"step": "CH3NCH2* → CH3NCH* + H*", "times": "4", "rev-vdW-DF2": [-0.07, 0.37, 10.1, 10.6, 11.0], "r²SCAN+rVV10": [-0.01, 0.39, 9.8, 10.4, 10.8], "optB88-vdW": [-0.01, 0.38, 9.9, 10.5, 10.9], "RPBE": [0.0, 0.38, 9.9, 10.5, 10.9], "bonds_at_the_saddle": "C–H 1.74 Å", "log10_prefactor": 13.9}, {"step": "CH3NCH* → CH3NC* + H*", "times": "4", "rev-vdW-DF2": [0.0, 0.5, 9.0, 9.7, 10.3], "r²SCAN+rVV10": [0.07, 0.52, 8.8, 9.6, 10.2], "optB88-vdW": [0.11, 0.57, 8.2, 9.1, 9.8], "RPBE": [0.01, 0.49, 9.1, 9.8, 10.4], "bonds_at_the_saddle": "C–H 1.54 Å", "log10_prefactor": 14.2}, {"step": "CH3NC* → CN* + CH3*", "times": "4", "rev-vdW-DF2": [-0.23, 1.33, -0.1, 2.2, 3.9], "r²SCAN+rVV10": [-0.41, 1.33, -0.1, 2.2, 3.9], "optB88-vdW": [-0.26, 1.29, 0.3, 2.5, 4.1], "RPBE": [-0.08, 1.48, -1.6, 0.9, 2.8], "bonds_at_the_saddle": "N–C 1.95 Å", "log10_prefactor": 13.9}, {"step": "MoN* → MoN(s), as at a kink, with no saddle by assumption", "reaction_energy_eV": {"rev-vdW-DF2": -1.64, "r²SCAN+rVV10": -1.71, "optB88-vdW": -1.57, "RPBE": -1.44}}, {"step": "CH3* → CH2* + H*", "times": "4", "rev-vdW-DF2": [-0.22, 0.64, 7.4, 8.4, 9.1], "r²SCAN+rVV10": [-0.15, 0.72, 6.7, 7.8, 8.6], "optB88-vdW": [-0.08, 0.7, 6.9, 8.0, 8.7], "RPBE": [0.0, 0.76, 6.2, 7.4, 8.3], "bonds_at_the_saddle": "C–H 1.70 Å", "log10_prefactor": 14.1}, {"step": "CH2* → CH* + H*", "times": "4", "rev-vdW-DF2": [-0.59, 0.08, 12.5, 12.6, 12.6], "r²SCAN+rVV10": [-0.54, 0.08, 12.5, 12.6, 12.6], "optB88-vdW": [-0.54, 0.1, 12.3, 12.4, 12.5], "RPBE": [-0.53, 0.08, 12.5, 12.5, 12.6], "bonds_at_the_saddle": "C–H 1.48 Å", "log10_prefactor": 13.3}, {"step": "CH* → C* + H*", "times": "4", "rev-vdW-DF2": [-0.25, 0.51, 8.4, 9.2, 9.8], "r²SCAN+rVV10": [-0.2, 0.53, 8.3, 9.1, 9.7], "optB88-vdW": [-0.16, 0.57, 7.8, 8.7, 9.3], "RPBE": [-0.09, 0.61, 7.4, 8.4, 9.1], "bonds_at_the_saddle": "C–H 1.51 Å", "log10_prefactor": 13.8}, {"step": "CN* + H* → HCN*", "times": "4", "rev-vdW-DF2": [0.22, 0.49, 7.1, 8.1, 8.7], "r²SCAN+rVV10": [0.22, 0.46, 7.4, 8.3, 9.0], "optB88-vdW": [0.14, 0.46, 7.4, 8.3, 9.0], "RPBE": [0.16, 0.44, 7.6, 8.5, 9.1], "bonds_at_the_saddle": "C–H 1.55 Å", "log10_prefactor": 12.4}, {"step": "HCN* → HCN(g)", "times": "4", "rev-vdW-DF2": [2.39, 2.39, -8.5, -4.1, -1.0], "r²SCAN+rVV10": [2.56, 2.56, -10.2, -5.5, -2.2], "optB88-vdW": [2.3, 2.3, -7.4, -3.2, -0.3], "RPBE": [1.51, 1.51, 0.9, 3.7, 5.6], "log10_prefactor": 17.0}, {"step": "2 H* → H2*", "times": "10", "rev-vdW-DF2": [0.37, 0.56, 6.6, 7.8, 8.6], "r²SCAN+rVV10": [0.29, 0.45, 7.8, 8.8, 9.4], "optB88-vdW": [0.26, 0.44, 7.8, 8.8, 9.4], "RPBE": [0.26, 0.42, 8.0, 8.9, 9.6], "bonds_at_the_saddle": "H–H 1.35 Å", "log10_prefactor": 12.7}, {"step": "H2* → H2(g)", "times": "10", "rev-vdW-DF2": [0.58, 0.58, 9.6, 10.5, 11.2], "r²SCAN+rVV10": [0.69, 0.69, 8.4, 9.5, 10.3], "optB88-vdW": [0.55, 0.55, 9.9, 10.7, 11.3], "RPBE": [0.33, 0.33, 12.3, 12.7, 13.0], "log10_prefactor": 15.6}]}, {"dose": "NH3", "sum": "5 NH3(g) + 4 C* → 4 HCN(g) + 11/2 H2(g) + N*", "steps": [{"step": "NH3(g) → NH3*", "times": "5", "rev-vdW-DF2": [-1.28, 0.0, 5.3, 5.2, 5.2], "r²SCAN+rVV10": [-1.35, 0.0, 5.3, 5.2, 5.2], "optB88-vdW": [-1.3, 0.0, 5.3, 5.2, 5.2], "RPBE": [-0.73, 0.0, 5.3, 5.2, 5.2]}, {"step": "NH3* → NH2* + H*", "times": "5", "rev-vdW-DF2": [-0.25, 1.12, 2.8, 4.5, 5.7], "r²SCAN+rVV10": [-0.26, 1.17, 2.3, 4.1, 5.3], "optB88-vdW": [-0.2, 1.15, 2.4, 4.2, 5.4], "RPBE": [-0.05, 1.24, 1.5, 3.4, 4.8], "bonds_at_the_saddle": "N–H 1.48 Å", "log10_prefactor": 14.3}, {"step": "NH2* + C* → CNH2*", "times": "4", "rev-vdW-DF2": [0.89, 1.48, -2.3, 0.5, 2.4], "r²SCAN+rVV10": [0.96, 1.55, -3.0, -0.1, 1.8], "optB88-vdW": [1.49, -2.4, 0.3, 2.2], "RPBE": [0.81, 1.37, -1.2, 1.4, 3.1], "bonds_at_the_saddle": "C–N 2.00 Å", "log10_prefactor": 13.4}, {"step": "CNH2* → CNH* + H*", "times": "4", "rev-vdW-DF2": [0.0, 1.33, 1.0, 3.2, 4.8], "r²SCAN+rVV10": [0.02, 1.36, 0.7, 3.0, 4.5], "optB88-vdW": [0.04, 1.33, 1.0, 3.2, 4.8], "RPBE": [0.13, 1.29, 1.4, 3.6, 5.0], "bonds_at_the_saddle": "N–H 1.52 Å", "log10_prefactor": 14.9}, {"step": "CNH* → CN* + H*", "times": "4", "rev-vdW-DF2": [-0.26, 0.84, 5.7, 7.0, 8.0], "r²SCAN+rVV10": [-0.29, 0.85, 5.6, 7.0, 7.9], "optB88-vdW": [-0.24, 0.83, 5.7, 7.1, 8.0], "RPBE": [-0.19, 0.85, 5.5, 6.9, 7.9], "bonds_at_the_saddle": "N–H 1.50 Å", "log10_prefactor": 14.4}, {"step": "NH2* → NH* + H*", "rev-vdW-DF2": [-0.28, 1.1, 2.9, 4.7, 6.0], "r²SCAN+rVV10": [-0.14, 1.23, 1.5, 3.5, 5.0], "optB88-vdW": [-0.21, 1.15, 2.4, 4.3, 5.6], "RPBE": [-0.09, 1.25, 1.4, 3.4, 4.9], "bonds_at_the_saddle": "N–H 1.34 Å", "log10_prefactor": 14.4}, {"step": "NH* → H* + N*", "rev-vdW-DF2": [-0.07, 1.09, 2.9, 4.7, 6.0], "r²SCAN+rVV10": [-0.04, 1.09, 2.9, 4.7, 5.9], "optB88-vdW": [-0.01, 1.12, 2.5, 4.4, 5.7], "RPBE": [0.01, 1.11, 2.6, 4.5, 5.8], "bonds_at_the_saddle": "N–H 1.45 Å", "log10_prefactor": 14.3}, {"step": "CN* + H* → HCN*", "times": "4", "values": "as above"}, {"step": "HCN* → HCN(g)", "times": "4", "values": "as above"}, {"step": "2 H* → H2*", "times": "11/2", "values": "as above"}, {"step": "H2* → H2(g)", "times": "11/2", "values": "as above"}]}]}, "competing_reactions": {"fastest_steps_of_each_reactant_and_ligand": {"Mo(N(CH3)2)4*": [{"step": "Mo(N(CH3)2)4* → Mo(N(CH3)2)3* + N(CH3)2*", "values": "as above"}, {"step": "Mo(N(CH3)2)4* → Mo(CH3NCH2)(N(CH3)2)3* + H*", "rev-vdW-DF2": [-0.61, 0.6, 7.4, 8.3, 9.0], "r²SCAN+rVV10": [-0.27, 0.69, 6.5, 7.6, 8.3], "optB88-vdW": [-0.44, 0.66, 6.8, 7.8, 8.5], "RPBE": [-0.24, 0.73, 6.1, 7.3, 8.1], "bonds_at_the_saddle": "C–H 1.57 Å", "log10_prefactor": 13.6}, {"step": "Mo(N(CH3)2)4* + H* → Mo(N(CH3)2)3* + HN(CH3)2*", "rev-vdW-DF2": [-1.44, 1.22, 0.7, 3.0, 4.6], "r²SCAN+rVV10": [-1.07, 1.38, -1.0, 1.6, 3.4], "optB88-vdW": [-1.51, 1.24, 0.6, 2.9, 4.5], "RPBE": [-1.99, 1.27, 0.2, 2.6, 4.2], "bonds_at_the_saddle": "Mo–N 3.78 Å, N–H 1.45 Å", "log10_prefactor": 13.7}, {"step": "Mo(N(CH3)2)4* → Mo(N(CH3)2)4(g)", "rev-vdW-DF2": [4.03, 4.03, -19.6, -12.2, -7.1], "r²SCAN+rVV10": [4.87, 4.87, -28.5, -19.6, -13.4], "optB88-vdW": [4.11, 4.11, -20.5, -13.0, -7.7], "RPBE": [0.47, 0.47, 13.0, 13.1, 13.1], "log10_prefactor": 23.2}], "NH3*": [{"step": "N(CH3)2* + NH3* → HN(CH3)2* + NH2*", "rev-vdW-DF2": [-0.19, 0.15, 11.6, 11.7, 11.7], "r²SCAN+rVV10": [-0.19, 0.11, 12.0, 12.0, 12.0], "optB88-vdW": [-0.2, 0.16, 11.6, 11.6, 11.6], "RPBE": [-0.23, 0.07, 12.4, 12.3, 12.3], "bonds_at_the_saddle": "N–H 1.30 Å, N–H 1.30 Å", "log10_prefactor": 13.0}, {"step": "NH3* + NH* → 2 NH2*", "rev-vdW-DF2": [0.03, 0.74, 5.2, 6.3, 7.1], "r²SCAN+rVV10": [-0.11, 0.61, 6.5, 7.4, 8.0], "optB88-vdW": [0.01, 0.73, 5.3, 6.4, 7.2], "RPBE": [0.04, 0.69, 5.6, 6.7, 7.4], "bonds_at_the_saddle": "N–H 1.39 Å, N–H 1.22 Å", "log10_prefactor": 12.8}, {"step": "NH3* + N* → NH2* + NH*", "rev-vdW-DF2": [-0.19, 0.85, 4.3, 5.6, 6.5], "r²SCAN+rVV10": [-0.21, 0.8, 4.8, 6.0, 6.9], "optB88-vdW": [-0.2, 0.87, 4.0, 5.3, 6.3], "RPBE": [-0.06, 0.88, 3.9, 5.3, 6.2], "bonds_at_the_saddle": "N–H 1.20 Å, N–H 1.45 Å", "log10_prefactor": 13.0}, {"step": "NH3* → NH3(g)", "rev-vdW-DF2": [1.28, 1.28, 2.6, 4.8, 6.3], "r²SCAN+rVV10": [1.35, 1.35, 1.9, 4.2, 5.7], "optB88-vdW": [1.3, 1.3, 2.5, 4.7, 6.2], "RPBE": [0.73, 0.73, 8.5, 9.7, 10.4], "log10_prefactor": 16.1}, {"step": "NH3* → NH2* + H*", "values": "as above"}], "N(CH3)2*": [{"step": "N(CH3)2* + NH3* → HN(CH3)2* + NH2*", "values": "as above"}, {"step": "N(CH3)2* → CH3NCH2* + H*", "values": "as above"}]}, "the_precursor_alone": {"about": "One dose and purge of the precursor on the clean face at 400 °C, in rev-vdW-DF2's simulation.", "gases_given_off_less_taken_up_per_nm2": {"H2(g)": 14, "HCN(g)": 5.8, "Mo(N(CH3)2)4(g)": -1.4, "CH3NCH2(g)": 0.0073}, "left_on_each_nm2": {"C*": 5.7, "N*": 5.0, "C2*": 0.074}, "one_of_its_routes": "Mo(N(CH3)2)4(g) → Mo(s) + 4 HCN(g) + 10 H2(g) + 4 C*", "steps": [{"step": "Mo(N(CH3)2)4(g) → Mo(N(CH3)2)4*", "values": "as above"}, {"step": "Mo(N(CH3)2)4* → Mo(N(CH3)2)3* + N(CH3)2*", "values": "as above"}, {"step": "Mo(N(CH3)2)3* → Mo(N(CH3)2)2* + N(CH3)2*", "rev-vdW-DF2": [0.08, 0.88, 4.4, 6.0, 7.1], "r²SCAN+rVV10": [0.04, 0.9, 4.3, 5.9, 7.0], "optB88-vdW": [0.09, 0.88, 4.4, 6.0, 7.1], "RPBE": [0.38, 0.87, 4.6, 6.1, 7.2], "bonds_at_the_saddle": "Mo–N 3.17 Å", "log10_prefactor": 13.7}, {"step": "Mo(N(CH3)2)2* → Mo(CH3NCH2)(N(CH3)2)* + H*", "rev-vdW-DF2": [-0.33, 0.62, 8.0, 8.9, 9.6], "r²SCAN+rVV10": [-0.27, 0.7, 7.1, 8.2, 8.9], "optB88-vdW": [-0.18, 0.73, 6.8, 7.9, 8.7], "RPBE": [-0.21, 0.67, 7.5, 8.5, 9.2], "bonds_at_the_saddle": "C–H 1.52 Å", "log10_prefactor": 14.3}, {"step": "Mo(CH3NCH2)(N(CH3)2)* → Mo(N(CH3)2)* + CH3NCH2*", "rev-vdW-DF2": [0.6, 1.31, -0.4, 2.0, 3.7], "r²SCAN+rVV10": [0.68, 1.31, -0.4, 2.0, 3.7], "optB88-vdW": [0.63, 1.3, -0.3, 2.1, 3.8], "RPBE": [0.75, 1.4, -1.3, 1.3, 3.1], "bonds_at_the_saddle": "Mo–N 3.27 Å", "log10_prefactor": 13.5}, {"step": "Mo(N(CH3)2)* → Mo(CH3NCH2)* + H*", "rev-vdW-DF2": [-0.11, 0.87, 6.2, 7.6, 8.6], "r²SCAN+rVV10": [-0.18, 0.89, 6.0, 7.4, 8.4], "optB88-vdW": [0.06, 0.96, 5.3, 6.8, 7.9], "RPBE": [0.14, 0.54, 9.7, 10.5, 11.0], "bonds_at_the_saddle": "C–H 1.57 Å", "log10_prefactor": 15.3}, {"step": "Mo(CH3NCH2)* → Mo* + CH3NCH2*", "rev-vdW-DF2": [-0.02, 0.7, 6.4, 7.7, 8.6], "r²SCAN+rVV10": [0.23, 0.86, 4.7, 6.3, 7.4], "optB88-vdW": [-0.02, 0.63, 7.1, 8.3, 9.1], "RPBE": [0.14, 0.67, 6.7, 7.9, 8.8], "bonds_at_the_saddle": "Mo–N 2.91 Å", "log10_prefactor": 13.9}, {"step": "N(CH3)2* → CH3NCH2* + H*", "times": "2", "values": "as above"}, {"step": "CH3NCH2* → CH3NCH* + H*", "times": "4", "values": "as above"}, {"step": "CH3NCH* → CH3NC* + H*", "times": "4", "values": "as above"}, {"step": "CH3NC* → CN* + CH3*", "times": "4", "values": "as above"}, {"step": "CH3* → CH2* + H*", "times": "4", "values": "as above"}, {"step": "CH2* → CH* + H*", "times": "4", "values": "as above"}, {"step": "CH* → C* + H*", "times": "4", "values": "as above"}, {"step": "CN* + H* → HCN*", "times": "4", "values": "as above"}, {"step": "HCN* → HCN(g)", "times": "4", "values": "as above"}, {"step": "2 H* → H2*", "times": "10", "values": "as above"}, {"step": "H2* → H2(g)", "times": "10", "values": "as above"}, {"step": "Mo* → Mo(s)", "reaction_energy_eV": {"rev-vdW-DF2": -2.04, "r²SCAN+rVV10": -2.27, "optB88-vdW": -1.96, "RPBE": -2.14}}]}, "by_thermodynamics": {"about": "Each reactant's most favourable overall reaction by itself or with the film, whatever its rate, among the calculated solids and this network's gases, by rev-vdW-DF2's free energy at 300 °C.", "Mo(N(CH3)2)4": {"reaction": "19 Mo2N(s) + Mo(N(CH3)2)4(g) → 8 Mo2C(s) + 23 MoN(s) + 12 H2(g)", "electronic energy, and free energy at 200, 300 and 400 °C with each gas at 1 bar, in eV": {"rev-vdW-DF2": [-6.73, -14.09, -15.07, -16.05], "r²SCAN+rVV10": [-6.39, -13.75, -14.73, -15.71], "optB88-vdW": [-6.58, -13.94, -14.92, -15.91], "RPBE": [-2.46, -9.83, -10.81, -11.79]}, "agreement": "The functionals agree on the sign at 300 °C, where they differ by up to 4.26 eV, or 31% of its mean size."}, "NH3": {"reaction": "Mo2N(s) + NH3(g) → 2 MoN(s) + 3/2 H2(g)", "electronic energy, and free energy at 200, 300 and 400 °C with each gas at 1 bar, in eV": {"rev-vdW-DF2": [-0.3, -0.66, -0.67, -0.69], "r²SCAN+rVV10": [-0.24, -0.6, -0.61, -0.63], "optB88-vdW": [-0.39, -0.75, -0.76, -0.78], "RPBE": [0.36, 0.0, -0.01, -0.03]}, "agreement": "The functionals agree on the sign at 300 °C, where they differ by up to 0.75 eV, or 146% of its mean size."}}, "decomposition_in_the_gas": {"method": "Single points in Gaussian bases in our DFT code, on PBE0-D3(BJ) structures, for the single steps that a search with the learned potential OrbMol-v2 found likeliest. Saddles have transition-state theory's rates, and bonds that break without one a ceiling, from rejoining at every collision. The rates are for 10 Pa of the vapour in 100 Pa of N2, and are forward ones alone, so less is lost where the products rejoin. Surfaces, chains and routes of several steps aren't counted, and can be far faster. Against 5 measured rates of silanes' and aluminium alkyls' eliminations at high pressure, the rates were off by a mean factor of 18.1 in ωB97M-V, 19.8 in PBE0-D3(BJ) and 86.0 in r²SCAN-D4. As free-energy barriers, in ωB97M-V, 8 differences between them of over 0.2 eV (0.68 on average) were 29% off, and 100% had the right sign. So ωB97M-V missed our pass mark (tenfold, with differences under 50% off and 85% right in sign). No transition metal's rate was checked, nor the slowing at low pressure. These rates aren't in the simulation.", "Mo(N(CH3)2)4": {"fastest_at_400_°C": "Mo(N(CH3)2)4 → Mo(N(CH3)2)3(CH3N) + CH3", "log10 of a ceiling on the calculated channels' forward rate per second at 200, 300 and 400 °C": {"ωB97M-V": [-1.0, 2.5, 5.1], "PBE0-D3(BJ)": [0.7, 4.1, 6.2], "r²SCAN-D4": [4.8, 6.6, 6.8], "ωB97M(2)": [0.7, 4.1, 6.2]}}, "NH3": {"fastest_at_400_°C": "NH3 → NH2 + H", "log10 of a ceiling on the calculated channels' forward rate per second at 200, 300 and 400 °C": {"ωB97M-V": [-38.2, -29.6, -23.6], "PBE0-D3(BJ)": [-36.8, -28.6, -22.7], "r²SCAN-D4": [-36.3, -28.1, -22.3], "ωB97M(2)": [-38.4, -29.8, -23.8], "CCSD(T)": [-37.9, -29.4, -23.5]}}}}, "simulated_growth": {"about": "Simulated every 25 °C. Growth is the metal's atoms a nm² in the last cycle, and counts from 0.15. It's unlimited, as in chemical vapour deposition, if it's over 30 or if a dose of the precursor by itself still deposits over a quarter as much after 200 to 1,900 s of it, on the shared steps, which lack any traps or routes that this cycle's add. That deposit may then still be changing, by tenfold or more. What one reactant deposits otherwise is named at about that share, and etching is a net loss of the metal. Such rates assume an endless supply of gas. Self-limited growth needn't be saturated, since the cycle may clear the residues that stop a reactant by itself. A window is where growth is self-limited, the metal's share of the deposit is within 9 at.% of the film's, the precursor doesn't go on depositing with its residues, and no foreign solid is named. One is named only if it's favoured at the end of every dose (in unlimited growth, of the precursor's), among the elements and the incomplete set of compounds, nearly all binary, that were calculated. The face also has to hold over one atom a nm² of each of its foreign elements, even if only in whole ligands, so a solid may be favoured within a window too. Of several, the one that gains most for each of its atoms is named, though another may be more stable. Wherever growth passed those tests as self-limited, up to five cycles were also run with the precursor's dose 100 times as long, and likewise with that of any co-reactant with Al or Zn. The precursor's part of a deposit is its metal, and that co-reactant's is all the rest. Unless that part was then under 4.5 atoms a nm², or under 7.5 times the usual growth, whole runs followed with the dose 10 and 100 times as long, and one that swings gives its mean. A rise from one length to the next is steep if each usual dose's length adds over 0.15 atoms a nm², and over a quarter of the usual growth. Growth doesn't count as self-limited where that part passes 45 atoms a nm² (80 for the precursor on a metal, with a co-reactant of Si or B, or with one of Al or Zn where the precursor alone deposits under 0.15) with or after a steep rise, even if it then levels off. Where the hundredfold dose gave under 45, but over 13.5 and over 22.5 times the usual growth, a dose 1,000 times as long was run too, which counts only if its own rise is steep. All those runs start from the clean face, which a longer dose can poison sooner, so a rise can be missed. The amounts are given up to 400 °C, and not for the further runs. All four functionals put every checked deposition from a halide, a carbonyl or RuO4 too far uphill, by about half of its enthalpy's mean size, so a lack of growth, or etching, may be false even where they agree.", "doubt": "On a nitride the model has only some of the states through which a real cycle may run, and the metal has to lose its halogens and organic ligands before it joins the film. That can decide the outcome, so a lack of growth may be false. In rev-vdW-DF2 a deposit of another composition grows at 425 to 650 °C, which doesn't count as the film. At 425 °C the solids gain 1.0 N for each Mo. The precursor's carbon has no sink in the model's main runs, so any that stays shuts the face, and limits the growth by assumption. A lack of deposition by the precursor alone, or a window's upper end, is therefore no sign that it's stable. In the other limit, if its carbon can also become graphite with no barrier, which may be too easy, the precursor alone first goes on depositing at 300 °C in rev-vdW-DF2. Only bare C atoms and chains become graphite, so any other fragments can jam the face, and delay that by over 100 K. Near or below the simulated amounts of C* and N*, DFT's layers rebuild the face or react, so their saturation is unsure, and a real face may go on reacting.", "rev-vdW-DF2": {"outcomes": {"50 to 400 °C": "no growth of Mo2N, with solid C favoured", "425 to 475 °C": "self-limited growth, off the film's composition, with solid C favoured", "500 to 650 °C": "self-limited growth, off the film's composition"}, "°C": [100, 150, 200, 250, 300, 350, 400], "Mo in a cycle": [0, 0, 0, 0.005, 0.013, 0.03, 0.11], "N in a cycle": [0, 0, 0, 0.005, 0.013, 0.03, 0.11], "Mo from the precursor alone, with no sink for its carbon": [0, 0.012, 0, 0, 0, 0, 0], "Mo from the precursor alone, if its residues can form solids, and its carbon graphite, with no barrier": [0, 0.012, 0, 0.0073, 0.94, 3.9, 36], "still_changing_in_the_last_cycle": "50 and 125 °C", "C left in broken ligands by its first dose": [7.2, 7.5, 10, 11, 9.7, 5.7, 5.8], "at_400_°C_where_the_cycles_give_no_growth": {"left_on_each_nm2": {"N*": 11, "C*": 4.0, "C2*": 1.3, "CN*": 0.16}, "most_limiting_step": "CNH2* → CNH* + H*, in the dose and purge of NH3. Its barrier on the bare face is 1.33 eV. Made ten times faster both ways, it raises the growth a few cycles later from 0.11 to 0.61, the most of 28 tried that pile up no residue. Over the last 20 of 200 more cycles the mean growth is 0.33 with that haste, and 0.09 without."}}, "r²SCAN+rVV10": {"outcomes": {"50 to 450 °C": "no growth of Mo2N, with solid C favoured", "475 to 525 °C": "self-limited growth, off the film's composition, with solid C favoured", "550 to 650 °C": "self-limited growth, off the film's composition"}, "°C": [100, 150, 200, 250, 300, 350, 400], "Mo in a cycle": [0, 0, 0, 0, 0.007, 0.017, 0.045], "N in a cycle": [0, 0, 0, 0, 0.007, 0.017, 0.045], "Mo from the precursor alone, with no sink for its carbon": [0, 0.022, 0, 0, 0, 0, 0], "Mo from the precursor alone, if its residues can form solids, and its carbon graphite, with no barrier": [0, 0.023, 0.0066, 0.056, 0.88, 2.7, 15], "still_changing_in_the_last_cycle": "75 and 450 °C", "C left in broken ligands by its first dose": [7.3, 7.5, 10, 11, 10, 6.6, 7.6], "at_400_°C_where_the_cycles_give_no_growth": {"left_on_each_nm2": {"N*": 11, "C*": 5.4, "C2*": 1.4}, "most_limiting_step": "NH3* → NH2* + H*, in the dose and purge of NH3. Its barrier on the bare face is 1.17 eV. Made ten times faster both ways, it raises the growth a few cycles later from 0.045 to 0.19, the most of 28 tried that pile up no residue. Over the last 20 of 200 more cycles the mean growth is 0.11 with that haste, and 0.037 without."}}, "optB88-vdW": {"outcomes": {"50 to 425 °C": "no growth of Mo2N, with solid C favoured", "450 to 475 °C": "self-limited growth, off the film's composition, with solid C favoured", "500 to 650 °C": "self-limited growth, off the film's composition"}, "°C": [100, 150, 200, 250, 300, 350, 400], "Mo in a cycle": [0, 0, 0, 0, 0.01, 0.022, 0.066], "N in a cycle": [0, 0, 0, 0, 0.01, 0.022, 0.066], "Mo from the precursor alone, with no sink for its carbon": [0, 0.0095, 0, 0.0067, 0, 0, 0], "Mo from the precursor alone, if its residues can form solids, and its carbon graphite, with no barrier": [0, 0.0095, 0, 0.041, 1.7, 10, 110], "still_changing_in_the_last_cycle": "125 and 425 °C", "C left in broken ligands by its first dose": [7.1, 7.5, 10, 10, 7.4, 6.4, 6.4], "at_400_°C_where_the_cycles_give_no_growth": {"left_on_each_nm2": {"N*": 11, "C*": 3.4, "C2*": 2.4}, "most_limiting_step": "NH3* → NH2* + H*, in the dose and purge of NH3. Its barrier on the bare face is 1.15 eV. Made ten times faster both ways, it raises the growth a few cycles later from 0.064 to 0.26, the most of 30 tried that pile up no residue. Over the last 20 of 200 more cycles the mean growth is 0.15 with that haste, and 0.045 without."}}, "RPBE": {"outcomes": {"50 to 650 °C": "no growth of Mo2N"}, "°C": [100, 150, 200, 250, 300, 350, 400], "Mo in a cycle": [0, 0, 0, 0, 0, 0, 0], "N in a cycle": [0, 0, 0, 0, 0.017, 0.0085, 0], "Mo from the precursor alone, with no sink for its carbon": [0, 0, 0, 0, 0, 0, 0], "Mo from the precursor alone, if its residues can form solids, and its carbon graphite, with no barrier": [0, 0, 0, 0, 0, 0, 0], "still_changing_in_the_last_cycle": "350 to 425 °C", "C left in broken ligands by its first dose": [0.9, 0.39, 0.2, 0.12, 0.07, 0.043, 0.029], "at_400_°C_where_the_cycles_give_no_growth": {"left_on_each_nm2": {"N*": 6.0, "C*": 0.94, "CN*": 0.08}, "most_limiting_step": "None was confirmed. Making CH3* → CH2* + H* ten times faster both ways raises the growth a few cycles later from 0.00079 to 0.0019, the most of 18 tried that pile up no residue, but that gain fades. Over the last 20 of 200 more cycles the mean growth is 0.00012 with that haste, and 6.4e-05 without. No other step was followed so long."}}, "rev-vdW-DF2, if every adsorbate crowds every other": {"50 to 150 °C": "no growth of Mo2N, with solid C favoured", "175 to 200 °C": "no growth of Mo2N, with solid C favoured; the precursor by itself deposits more if its residues can form Mo2C", "225 to 250 °C": "unlimited growth, off the film's composition, with solid C favoured; the precursor by itself deposits more if its residues can form Mo2C", "275 °C": "no growth of Mo2N, with solid C favoured; the precursor by itself deposits more if its residues can form Mo2C", "300 to 525 °C": "no growth of Mo2N, with solid C favoured; the precursor by itself deposits more if its residues can form MoC", "550 to 650 °C": "self-limited growth, off the film's composition, with solid C favoured"}}, "one_simulated_cycle": {"about": "Cycle 100 of rev-vdW-DF2's simulation at 425 °C, on each nm². Only the largest amounts are given.", "doses": [{"dose": "Mo(N(CH3)2)4", "gases_given_off_less_taken_up": {"H2(g)": 2.0, "HCN(g)": 1.3, "Mo(N(CH3)2)4(g)": -0.22, "N2(g)": 0.048}, "left_after_its_purge": {"N*": 11, "C*": 4.5, "C2*": 1.2}, "change_in_solids": {"MoN(s)": 0.22}}, {"dose": "NH3", "gases_given_off_less_taken_up": {"H2(g)": 2.1, "NH3(g)": -1.5, "HCN(g)": 0.47, "N2(g)": 0.17}, "left_after_its_purge": {"N*": 11, "C*": 3.7, "C2*": 1.2, "CN*": 0.41}, "change_in_solids": {}}]}, "simulated_window_up_to_400_°C": {"rev-vdW-DF2": "none", "r²SCAN+rVV10": "none", "optB88-vdW": "none", "RPBE": "none", "agreement": "No functional has one.", "rev-vdW-DF2, if every adsorbate crowds every other": "none"}}